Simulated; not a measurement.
{"film": "amorphous In–Ga oxide (In:Ga = 1:2)", "defect": "one added H", "method": "Plane-wave PAW DFT in VASP 6.6.1, with the potentials In_d, Ga_d_GW, Zn, O and H, at 450 eV, in a periodic amorphous cell of about 72 metal atoms, made self-consistent at the one k-point (¼, ¼, ¼). Each run begins with a rough one in PBEsol, which in a charged cell gives a BRMIX warning, as it starts from neutral atoms. Every run is a single point at a structure that r²SCAN relaxed in our DFT code, in a cell that a learned potential had quenched. A defect's structure is a minimum from a search about one site. It needn't be the lowest there, nor its charge the stable one. The cell has one defect for about 100 O, and a uniform background cancels any charge. Its O are matched to the perfect film's by the least movement, which also names any vacant site, and a distance from the defect is from the nearest of that site and its H. r²SCAN and LAK are meta-GGAs, and HSE06 is a screened hybrid. A shift is a core electron's binding energy, as XPS sees it, less its element's mean in the perfect cell. An initial-state shift has no hole, and is that of the depth of r²SCAN's 1s level, for the metals too. A shift with the hole comes from the cost in total energy of taking an electron from one atom's O 1s, In 3d, Ga 2p or Zn 2p shell and out of the cell, while the valence electrons relax, without spin, and the atoms and the other core electrons are held. That cost less the 1s level's depth is set against its mean over eight O, or two atoms of that metal, drawn at random from the perfect cell, and the difference is added to the initial-state shift. A defect's cell is aligned with the perfect one on the levels of the half of the atoms that lie furthest from the defect. The atoms described are any hydroxyl's O, the nearest metal to any H on metal and, where electrons are trapped, the nearby metal or pair of metals whose spheres gain most s electrons in r²SCAN. Beside an H, those must also match the metals that hold the electrons in our DFT code. If that leaves no O or no metal, the most changed one is added, which is that within 4 Å whose 1s level the defect moves most, up or down. In, Ga and Zn count as bonded to O within 2.65, 2.35 and 2.5 Å, and to H within 2.45, 2.2 and 2.25, and H to O within 1.3.", "film's_making": "The film is modelled by 8 cubic, periodic and stoichiometric cells of 180 atoms, with no surface and no hydrogen of their own. A learned potential cooled each from a melt, at 10 K/ps from 1,900 to 700 K, at no pressure. r²SCAN relaxed the cells to zero pressure, though a cube keeps a shear stress of about 1 GPa, and aged them: it put a vacancy (neutral, and +2) or a proton at each O, or a hydride beside each metal atom, relaxed, undid that and relaxed again, and kept any form that was over 0.04 eV lower with no O–O or metal–metal bond. A wider search can still find lower ones. A sputtered or ALD film isn't made so, and its structure may differ.", "known_errors": "An initial-state shift can have the wrong sign beside a defect: in our first 450 or so defects, r²SCAN's hole added 0.4 to 1.0 eV at a hydroxyl, and took 0.3 to 1.0 eV from a metal with trapped electrons, 0.2 ± 0.1 from a hydride's metal and 0.1 ± 0.2 from an O beside a vacancy. Beside a charged defect that was alone, with no free carriers, the shifts would be roughly 0.2 eV higher for each positive charge and lower for each negative one, which can be 100% of them, and that isn't added. The few drawn atoms leave the zero of the shifts with a hole unsure by about 0.04 eV, or 8% of a shift of 0.5 eV. In five defects' cells, a cutoff of 600 eV or four k-points moved r²SCAN's shifts by at most 0.01 eV, or 2% of their mean size. Between gases, such shifts were within about 5% of those of PySCF with all electrons, though each metal had only two or three gases. No larger cell was tried, and no second code has repeated a film.", "lab_check": "Against hydroxyls' measured O 1s shifts in eight crystalline hydroxides and oxyhydroxides, r²SCAN's were 14% (0.16 eV) off on average, mostly too small, which passes our bar of 25%. LAK's and HSE06's were 12% off. In amorphous InGaZnO₄, ZnGa₂O₄ and ZnAl₂O₄, seven separations of O 1s from a metal's line, less the same in that metal's own oxide, were 92% (0.23 eV) off in r²SCAN, which misses that bar, though the sources themselves scatter by 0.1 to 0.3 eV. The shifts of metal–metal bonds in GaSe and InSe had the right sign and were 33% too small, but are too few for a test. No shift at a vacancy or a hydride was checked.", "series": "XPS shifts: added H atoms in amorphous In–Ga oxide (In:Ga = 1:2)", "cell": {"name": "cell 5, site 80", "atoms_with_no_defect": "In24 Ga48 O108", "side_Å": 13.04, "film's_density_g/cm³": 5.82}, "charge": "+1", "hydrogen_is": "a hydroxyl", "atoms_within_4_Å_of_the_defect_or_described_below,_by_their_numbers_in_this_cell,_xyz_in_Å": "H 180: 0.00 0.00 0.00; O 137: 0.97 0.00 -0.13; O 176: -1.69 -0.26 0.69; Ga 37: -0.54 -1.06 2.07; In 16: 0.98 0.04 -2.38; O 94: 0.12 0.64 2.52; O 122: -1.21 -0.50 -2.33; In 17: 1.92 1.24 1.45; O 91: 0.47 -2.47 1.27; O 77: -0.06 1.94 -2.05; In 9: 2.15 -2.01 0.07; O 160: 1.14 -2.12 -1.92; In 23: -2.77 -1.10 -0.88; Ga 36: -0.34 3.01 -0.68; O 177: 0.86 2.94 0.78; In 12: -2.75 1.38 1.34; O 125: -1.46 -2.94 -0.69; O 80: 3.41 -0.35 0.65; O 98: -1.74 2.98 0.56; Ga 45: -0.59 -2.79 -2.35; Ga 65: -1.41 1.18 -3.24; O 82: 2.96 0.65 -2.29", "atoms": [{"line": "O 1s of atom 137", "is": "a hydroxyl's O", "neighbours_(and_how_many_O_each_metal_has)": "In at 2.22 Å (6 O), In at 2.24 Å (7 O), In at 2.35 Å (6 O); H at 0.984 Å", "from_the_defect_Å": 0.98, "in_the_perfect_film": "In at 2.12 Å (5 O), In at 2.12 Å (6 O), Ga at 2.13 Å (5 O), In at 2.20 Å (6 O)", "moved_from_there_Å": 0.49, "initial-state_shift_in_r²SCAN_eV": 0.43, "of_which_the_change_from_the_perfect_film_eV": 0.71, "shift_with_the_hole_eV": {"r²SCAN": 0.94, "LAK": 1.06, "HSE06": 0.95}}, {"line": "In 3d of atom 23", "is": "the most changed metal within 4 Å", "neighbours": "O at 2.08, 2.19, 2.19, 2.21, 2.27 and 2.47 Å; nearest metal Ga at 3.12 Å", "from_the_defect_Å": 3.1, "in_the_perfect_film": "O at 2.02, 2.16, 2.18, 2.20, 2.26 and 2.51 Å; nearest metal Ga at 3.11 Å", "moved_from_there_Å": 0.25, "initial-state_shift_in_r²SCAN_eV": 0.32, "of_which_the_change_from_the_perfect_film_eV": 0.25, "shift_with_the_hole_eV": {"r²SCAN": 0.24, "LAK": 0.26, "HSE06": 0.24}}], "other_atoms_within_4_Å": {"columns": "the atom (and its neighbours), its distance from the defect in Å, its initial-state shift in r²SCAN, and the change in that from the perfect film, in eV", "rows": ["O 176 (In2Ga) 1.84 0.10 0.43", "Ga 37 (5 O) 2.39 -0.04 0.17", "In 16 (7 O, was 5 O) 2.57 0.17 0.11", "O 94 (In2Ga, was In3Ga) 2.61 -0.22 0.09", "O 122 (In2Ga, was In2Ga2) 2.67 -0.07 -0.06", "In 17 (6 O) 2.71 0.21 -0.06", "O 91 (InGa3) 2.81 0.27 0.16", "O 77 (InGa2) 2.83 -0.32 -0.25", "In 9 (6 O) 2.95 0.18 0.18", "O 160 (In2Ga2) 3.08 0.55 0.08", "Ga 36 (4 O) 3.11 -0.21 -0.03", "O 177 (InGa2) 3.16 -0.34 0.04", "In 12 (5 O) 3.35 0.51 0.24", "O 125 (In2Ga2) 3.36 -0.04 0.15", "O 80 (In3Ga) 3.49 0.34 0.29", "O 98 (InGa2) 3.50 0.07 0.10", "Ga 45 (4 O, was 5 O) 3.70 0.21 0.05", "Ga 65 (5 O) 3.73 0.14 0.08", "O 82 (In3) 3.80 -0.03 0.01"]}, "initial-state_shifts_in_r²SCAN_of_the_cell's_107_O_other_than_a_hydroxyl's": {"mean_change_from_the_perfect_film_of_the_11_within_4_Å_eV": 0.1, "greatest_eV": {"here": 0.85, "at_the_same_sites_in_the_perfect_film": 0.82}, "number_over_+0.8_eV": {"here": 1, "at_the_same_sites_in_the_perfect_film": 2}}, "rough_addition_to_the_shifts_beside_the_defect_if_it_were_alone,_with_no_background_or_free_carriers,_as_a_point_charge_in_the_film's_calculated_static_permittivity_eV": 0.2, "mean_seconds_for_one_hole_on_16_vCPUs,_with_the_last_two_starting_from_r²SCAN's_orbitals": {"the start in PBEsol": 290, "r²SCAN": 468, "LAK": 906, "HSE06": 3055}, "run_times": ["r²SCAN ground state, with core levels and field gradients, in VASP, 2 runs (180 to 181 atoms): 563 to 662 s each on 16 vCPUs (Intel Xeon).", "single points with a core hole in r²SCAN, then LAK, then HSE06, in VASP, 2 runs (181 atoms): 3,975 to 5,467 s each on 16 vCPUs (AMD EPYC, Intel Xeon).", "LAK ground state, with core levels and field gradients, in VASP (181 atoms): 1,139 s on 16 vCPUs (AMD EPYC).", "HSE06 ground state, with core levels and field gradients, in VASP (181 atoms): 3,315 s on 16 vCPUs (Intel Xeon)."]}